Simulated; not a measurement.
{"property": "energy of a planar fault", "host": "RuGa", "host_structure": "B2", "fault": "antiphase boundary on (1 1 0), with a shift of 1/2[1 -1 1]", "series": ["The antiphase boundary on (1 1 0), with a shift of 1/2[1 -1 1] in B2 crystals", "Planar faults in B2 RuGa"], "definition": "The energy is the excess over the perfect crystal, for each unit of the fault's area. As it relaxed, its two sides moved 0.8 Å sideways from the ideal structure's.", "method": "r²SCAN, with plane waves and PAW, in a periodic cell of 22 atoms with no vacuum, and one fault in its 23 Å. The learned potential PET-MAD relaxed 4 shaken starts, and 4 in cells doubled in the plane. r²SCAN relaxed the ideal structure, the potential's lowest and a shake of the best, with the atoms and the cell's third vector free. No atom was added or removed. The plane waves faded out smoothly about a cutoff of 450 eV, with Gaussian smearing of 0.2 eV, and energies are taken to zero width. It was relaxed on 14×10×2 (generalised) k-points, and its energy is on 27×19×4 (generalised). The DFT code's search for lower electronic states ran on each final structure, and included magnetic ones. PBEsol, RPBE and LDA repeated it as single points on r²SCAN's structures, at 360, 360 and 360 eV. The structures were scaled by 0.997 for PBEsol, 1.017 for RPBE and 0.989 for LDA, which brings the pure host to that functional's own volume. There is no spin–orbit coupling, and no vibration or temperature. Neighbours are listed out to 3.17 Å, or to 1.22 times the nearest one's distance if that is more.", "known_errors": "This method missed its check against measurements. On 15 faults in eight ordered metals the median error was 41% (57 mJ/m²), 13 were too high, seven of them twofold or more, and only 52 of 75 pairs were in the right order. Cells half as long again moved 14 faults' energies by 1.2 mJ/m² (0.5%) on average, and at most by 9 (2.5%). A search with about three times the starts changed none of 19 boundaries drawn at random. A metal's expansion is an estimate, corrected by the finer mesh's stress and a guessed stiffness, and can differ by 0.05 Å from its relaxed structure's.", "fault_energy_mJ_per_m2": {"r2SCAN": 362, "PBEsol": 329, "RPBE": 271, "LDA": 336}, "agreement": "The methods agree on the sign. They span 91, or 28% of their mean size.", "at_the_fault_r2SCAN": {"energy_for_each_cell_of_the_plane_meV": 287.0, "area_of_that_cell_ang2": 12.72, "on_the_coarser_mesh_mJ_per_m2": 361, "expansion_along_the_normal_ang": 0.15, "nearest_inequivalent_atoms": [{"element": "Ru", "height_ang": -5.31, "neighbours_ang": "4 Ga at 2.592, 4 Ga at 2.599, 1 Ru at 2.985, 1 Ru at 2.993, 2 Ru at 2.999, 1 Ru at 3.010, 1 Ru at 3.015", "bader_charge_e": -0.56}, {"element": "Ga", "height_ang": -5.31, "neighbours_ang": "4 Ru at 2.594, 4 Ru at 2.602, 1 Ga at 2.984, 1 Ga at 2.990, 3 Ga at 2.999, 1 Ga at 3.011", "bader_charge_e": 0.56}, {"element": "Ga", "height_ang": -3.2, "neighbours_ang": "4 Ru at 2.593, 2 Ru at 2.599, 2 Ru at 2.670, 1 Ga at 2.951, 1 Ga at 2.984, 1 Ga at 2.990, 2 Ga at 2.999, 1 Ga at 3.011", "bader_charge_e": 0.52}, {"element": "Ru", "height_ang": -3.19, "neighbours_ang": "2 Ga at 2.556, 4 Ga at 2.597, 2 Ga at 2.603, 1 Ru at 2.985, 2 Ru at 2.999, 1 Ru at 3.015, 1 Ru at 3.048, 1 Ru at 3.063", "bader_charge_e": -0.58}, {"element": "Ga", "height_ang": -1.12, "neighbours_ang": "2 Ru at 2.556, 2 Ru at 2.589, 2 Ru at 2.612, 1 Ru at 2.619, 2 Ga at 2.891, 1 Ga at 2.951, 1 Ga at 2.990, 2 Ga at 2.999", "bader_charge_e": 0.5}, {"element": "Ru", "height_ang": -0.99, "neighbours_ang": "2 Ga at 2.589, 2 Ga at 2.612, 1 Ga at 2.619, 2 Ga at 2.670, 2 Ru at 2.692, 2 Ru at 2.999, 1 Ru at 3.048, 1 Ru at 3.063", "bader_charge_e": -0.44}, {"element": "Ru", "height_ang": 1.12, "neighbours_ang": "2 Ga at 2.589, 2 Ga at 2.612, 1 Ga at 2.619, 2 Ga at 2.670, 2 Ru at 2.692, 2 Ru at 2.999, 1 Ru at 3.048, 1 Ru at 3.063", "bader_charge_e": -0.44}, {"element": "Ga", "height_ang": 1.24, "neighbours_ang": "2 Ru at 2.556, 2 Ru at 2.589, 2 Ru at 2.612, 1 Ru at 2.619, 2 Ga at 2.891, 1 Ga at 2.951, 1 Ga at 2.990, 2 Ga at 2.999", "bader_charge_e": 0.5}, {"element": "Ru", "height_ang": 3.32, "neighbours_ang": "2 Ga at 2.556, 4 Ga at 2.597, 2 Ga at 2.603, 1 Ru at 2.985, 2 Ru at 2.999, 1 Ru at 3.015, 1 Ru at 3.048, 1 Ru at 3.063", "bader_charge_e": -0.58}, {"element": "Ga", "height_ang": 3.32, "neighbours_ang": "4 Ru at 2.593, 2 Ru at 2.599, 2 Ru at 2.670, 1 Ga at 2.951, 1 Ga at 2.984, 1 Ga at 2.990, 2 Ga at 2.999, 1 Ga at 3.011", "bader_charge_e": 0.52}]}, "starts_on_the_coarser_mesh_r2SCAN": [{"start": "the ideal structure", "atoms": 22, "energy_mJ_per_m2": 651, "sideways_move_from_the_ideal_ang": 0.0}, {"start": "the potential's lowest", "atoms": 22, "energy_mJ_per_m2": 361, "sideways_move_from_the_ideal_ang": 0.77, "ended": "as the one given"}, {"start": "a shake of the best", "atoms": 22, "energy_mJ_per_m2": 370, "sideways_move_from_the_ideal_ang": 0.77}], "perfect_crystal_r2SCAN": {"space_group": "Pm-3m (221)", "unstrained_cell_to_which_the_indices_refer": {"a_ang": 2.999, "b_ang": 2.999, "c_ang": 2.999, "alpha": 90.0, "beta": 90.0, "gamma": 90.0}, "bulk_modulus_at_fixed_shape_and_sites_GPa": 225, "atoms": [{"element": "Ru", "neighbours_ang": "8 Ga at 2.597, 6 Ru at 2.999", "bader_charge_e": -0.55}, {"element": "Ga", "neighbours_ang": "8 Ru at 2.597, 6 Ga at 2.999", "bader_charge_e": 0.55}]}, "structure_r2SCAN": {"space_group": "C2/m (12)", "cell_ang": [[2.999, 0.0, 0.0], [0.0, 4.241, 0.0], [-1.499, 0.765, 23.472]], "atoms_ang": ["Ru 0.006 1.689 0.986", "Ga 1.506 -0.430 0.986", "Ru 0.006 -0.427 3.104", "Ga 1.506 1.694 3.109", "Ru 0.006 1.705 5.229", "Ga 1.506 -0.420 5.223", "Ru 0.006 -0.437 7.351", "Ga 1.506 1.681 7.341", "Ru 0.006 1.695 9.550", "Ga 1.506 -0.412 9.421", "Ru 1.506 2.458 11.652", "Ga 0.006 0.324 11.781", "Ru 1.506 0.349 13.852", "Ga 0.006 2.472 13.861", "Ru 1.506 2.448 15.974", "Ga 0.006 0.332 15.980", "Ru 1.506 0.339 18.098", "Ga 0.006 2.459 18.094", "Ru 1.506 2.464 20.217", "Ga 0.006 0.342 20.217", "Ru 1.506 0.339 22.337", "Ga 0.006 2.459 22.337"]}, "run_times": ["r²SCAN relaxation of the perfect crystal, in the DFT code (2 atoms): 16 s on 8 vCPUs (AMD EPYC).", "a search of a boundary's structures on the learned potential PET-MAD (22 atoms): 27 s on 16 vCPUs (AMD EPYC).", "r²SCAN relaxation of a fault, with single points of it and of the perfect crystal, in the DFT code (22 atoms): 872 s on 16 vCPUs (AMD EPYC).", "PBEsol search for the perfect crystal's volume, in the DFT code (2 atoms): 5 s on 8 vCPUs (AMD EPYC).", "PBEsol single points on r²SCAN's structures, in the DFT code (22 atoms): 202 s on 16 vCPUs (AMD EPYC).", "RPBE search for the perfect crystal's volume, in the DFT code (2 atoms): 6 s on 8 vCPUs (AMD EPYC).", "RPBE single points on r²SCAN's structures, in the DFT code (22 atoms): 222 s on 16 vCPUs (AMD EPYC).", "LDA search for the perfect crystal's volume, in the DFT code (2 atoms): 4 s on 8 vCPUs (AMD EPYC).", "LDA single points on r²SCAN's structures, in the DFT code (22 atoms): 191 s on 16 vCPUs (AMD EPYC)."]}